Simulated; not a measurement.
{"formula": "Bi2S3", "space_group": "Pnma", "property": "large polarons", "method": {"name": "r²SCAN+rVV10, by Fröhlich's model and Feynman's solution of it, from the band masses, the Born charges and the vibrations at Γ, with the response to a field in r²SCAN", "program": "our DFT code", "known_error": "In our tests on six simple semiconductors and halides, the electrons' coupling lay within 20% of the value that follows from measurements in five (listed by Devreese, arXiv:cond-mat/0004497) and was half of it in CuCl (whose measured phonon we took from memory), and holes, edges of d or f bands and compounds of Pb, Bi or Po weren't tested."}, "notes": ["Spin–orbit coupling is left out. Where an edge is made of the levels of Bi, other than s levels, it can change that carrier's mass severalfold, and the other values change with the mass.", "Masses are in electron masses, at the polar phonons' energy from each band edge, and α is the Fröhlich coupling. The model leaves out short-range forces, which can trap a carrier whatever its α.", "Here k is in the reciprocal vectors of the cell that is given.", "The remaining notes are on the crystal's structure and ground state.", "Without spin–orbit coupling, the gap in r²SCAN+rVV10 of a compound of Pb, Bi or Po can be far wider than the real one, as it is in PbTe and Bi₂Te₃.", "With spin–orbit coupling a gap in r²SCAN+rVV10 is usually too narrow, so it needn't be nearer the real one than the gap without."], "caution": "Some of these results are doubtful; see the notes after them.", "structure": {"cell": {"a": 11.361, "b": 3.987, "c": 11.076}, "sites": [["Bi", "4c", 0.0132, 0.25, 0.1742], ["Bi", "4c", 0.3393, 0.25, 0.9672], ["S", "4c", 0.0491, 0.25, 0.6286], ["S", "4c", 0.2141, 0.25, 0.3067], ["S", "4c", 0.3784, 0.25, 0.5573]], "relaxed_in": "r²SCAN+rVV10", "starting_structure": "a measured one from the Crystallography Open Database"}, "values": {"electron_frohlich_coupling": 1.28, "electron_polaron_binding_meV": 36, "electron_polaron_mass_m_e": 0.69, "hole_frohlich_coupling": null, "hole_polaron_binding_meV": null, "hole_polaron_mass_m_e": null, "mean_longitudinal_polar_phonon_meV": 27}, "ground_state": {"method": "r²SCAN+rVV10", "program": "our DFT code", "energy_above_hull_meV_per_atom": 0, "magnetic_order": "none"}, "notes_on_the_results": {"notes": ["ε∞ is 11.89 and ε₀ is 65.8, and 1/ε∞ − 1/ε₀, as a mean over directions, is 0.0670. The longitudinal polar modes that screen most lie between 18 and 35 meV.", "Electrons, at Γ: the conductivity mass is 0.51, and α uses ⟨√m⟩² = 0.72. Summed over the polar modes, α is 1.28, and with a mean phonon of 28 meV the length √(ħ/2mω) is 13.8 Å. The polaron is bound by 36.2 meV, and its mass is 0.69. With the band's anisotropy, the coupling adds to the polaron's mass, to first order, as α = 1.65 would in a round band. By direction and band, the masses run from about 0.27 to 2.9 or more, so one mass stands for them only roughly.", "Holes, at a point near k = (0.33, 0, 0): the conductivity mass is 1.4, and α uses ⟨√m⟩² = 1.7. Summed over the polar modes, α is 1.98, and with a mean phonon of 27 meV the length √(ħ/2mω) is 9.1 Å. The polaron is bound by 55.5 meV, and its mass is 2.0. By direction and band, the masses run from about 1.1 to 7.4 or more, so one mass stands for them only roughly. Another valley at a point near k = (0, 0.39, 0), 0.15 eV further from the gap, is left out. None of these numbers for the holes counts as a value, since in some directions their band turns back short of the energy at which its mass is fitted, so that the fitted masses jump from one direction to the next.", "Each band within 0.12 eV of an edge is calculated out to 0.4 Å⁻¹ from it, and interpolated smoothly between the calculated directions. The conductivity mass is from the carriers' mean squared speed in those bands, by Boltzmann's weights. Their kT is set to two fifths of the phonons' energy, so that a parabolic band's current would be carried at that energy.", "For the coupling and the range of masses, a band is taken as a parabola in each direction, which understates α and the polaron's mass where it flattens further out. Where it doesn't reach the phonons' energy, the parabola is fitted where it comes nearest to that, and is rough. In the coupling, a split-off band counts by its Boltzmann factor at 300 K, or is left out if it's over 0.04 eV away and flat in some direction. A polaron's mass is the conductivity mass times the factor that Feynman's whole solution gives for the ellipsoid that best fits its band.", "The lowest vibration at Γ, at 19 cm⁻¹, is too near zero to tell whether the crystal would distort.", "The remaining notes are on the crystal's structure and ground state.", "Only estimates put some other structures of this formula higher, so one may still be lower. They rest partly on a stored DFT result in ABINIT's r²SCAN, shifted by a fit to the scale of our DFT code's r²SCAN+rVV10, and partly on a structure that a learned potential relaxed, and DFT didn't."]}, "run_times": {"this_property": ["Our DFT code, r²SCAN+rVV10 finite-difference Γ-point phonons with their ground state (20 atoms, 32 k-points): 9.4 min on 16 vCPUs (Intel Xeon).", "Our DFT code, r²SCAN DFPT permittivity and Born charges with their ground state (20 atoms, 32 k-points, 160-point k-mesh for the field's response in a reduced basis): 20 min on 16 vCPUs (Intel Xeon).", "Our DFT code, r²SCAN+rVV10 single point with band energies, 4 runs (20 atoms, 20 k-points): from 12 s (bands at 15 k-points) to 76 s (bands at 169 k-points) on 16 vCPUs, summing to 2.5 min.", "Our DFT code, r²SCAN+rVV10 single point with band energies, 3 runs (20 atoms, 20 k-points, bands at 7 k-points): 15 to 16 s each on 4 vCPUs (AMD EPYC), summing to 47 s.", "Together these used 8.5 vCPU-hours."]}}